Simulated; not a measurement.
{"formula": "LaZnAsO", "space_group": "R-3m", "property": "electric field gradients and quadrupole couplings", "method": {"name": "r²SCAN", "program": "dft", "known_error": "In our tests on 74 crystals, 83 quadrupole couplings of various elements lay typically 10% from the measured ones, and within 25% four times in five, though small ones can be far off."}, "notes": ["The gradients are for atoms at rest. Vzz is the tensor's principal value of largest size. A coupling is the size of eQVzz/h, for the isotope's tabulated quadrupole moment Q (Stone, IAEA, INDC(NDS)-0833, 2021).", "The remaining notes are on the crystal's structure and ground state.", "The gap in r²SCAN is typically 20 to 30% too narrow, by our tests."], "caution": "The crystal's structure or ground state is in some doubt; see the notes after the results.", "structure": {"cell": {"a": 4.102, "c": 32.097}, "sites": [["La", "6c", 0, 0, 0.1196], ["Zn", "6c", 0, 0, 0.3044], ["As", "6c", 0, 0, 0.3857], ["O", "6c", 0, 0, 0.1941]], "relaxed_in": "r²SCAN", "starting_structure": "a calculated one from the Alexandria database"}, "values": {"sites": {"La": {"Vzz_1e21_V_per_m2": -0.48, "asymmetry": 0.0, "isotope": "139La", "quadrupole_coupling_size_MHz": 2.41, "highest_NQR_line_MHz": 0.516}, "Zn": {"Vzz_1e21_V_per_m2": 2.28, "asymmetry": 0.0, "isotope": "67Zn", "quadrupole_coupling_size_MHz": 6.72, "highest_NQR_line_MHz": 2.02}, "As": {"Vzz_1e21_V_per_m2": -0.22, "asymmetry": 0.0, "Vzz_axis": "along c (towards a neighbouring Zn)", "isotope": "75As", "quadrupole_coupling_size_MHz": 1.67, "highest_NQR_line_MHz": 0.834}, "O": {"Vzz_1e21_V_per_m2": -1.26, "asymmetry": 0.0, "isotope": "17O", "quadrupole_coupling_size_MHz": 0.779, "highest_NQR_line_MHz": 0.234}}}, "ground_state": {"method": "r²SCAN", "program": "dft", "energy_above_hull_meV_per_atom": 27, "magnetic_order": "none"}, "notes_on_the_results": {"notes": ["By Löwdin's projections, As's p orbital along the axis of Vzz holds 1.51 electrons, and the two across it 1.51 each on average. These counts move charge from anions to cations, so they compare only between sites with like neighbours, and to about 0.03 electron. In our tests an imbalance of under 0.2 electron followed the gradient poorly.", "The remaining notes are on the crystal's structure and ground state.", "The crystal lies 27 meV per atom above another structure of this formula, one from the Materials Project in space group P4/nmm."]}, "run_times": {"this_property": ["r²SCAN single point with electric field gradients (8 atoms, 338 k-points): 11 s on 4 vCPUs (AMD EPYC).", "r²SCAN single point (8 atoms, 338 k-points): 20 s on 4 vCPUs (AMD EPYC).", "Together these used 2.1 vCPU-minutes."]}}